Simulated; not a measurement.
{"formula": "HgZn2Se3", "space_group": "Cc", "property": "point defect", "of": {"defect": "Se on Hg's site"}, "method": {"name": "r²SCAN+rVV10 supercell at one k-point, searched from several starting structures in PBEsol, corrected for its size, and set against HSE06's band edges", "program": "VASP 6.6.1, with our DFT code for the band edges and the permittivity, and pydefect 0.10.1 for the correction", "known_error": "This sort of defect wasn't checked systematically, but donors' levels deeper than 0.1 eV were 0.4 eV from measured ones on average, and anion vacancies' 0.6 eV; formation energies were 0.5 eV off for Schottky and Frenkel pairs, nearly all in halides, and a like calculation of neutral oxygen vacancies was 0.8 eV off."}, "notes": ["Charges from +4 to −2 were calculated, in a supercell of 48 atoms whose images lie 10.8 Å apart. There, at one mean-value k-point, away from Γ, VASP relaxed 29 defect structures with PBEsol, and then, with r²SCAN+rVV10, the best at each charge that the defect held. A relaxation stops, often at its first step in the second functional, once it is predicted to gain under 4 meV more in the first or 8 meV in the second, and that gain is counted. One that runs out of steps may have up to 50 meV left. The size correction (after Kumagai and Oba) uses a static permittivity of 12.6 to 13.4 by axis.", "The remaining notes are on the crystal's structure and ground state.", "Without spin–orbit coupling, a narrow gap in r²SCAN+rVV10 of a compound of Sb, Te, Hg or Tl can be too wide as well as too narrow.", "With spin–orbit coupling a gap in r²SCAN+rVV10 is usually too narrow, so it needn't be nearer the real one than the gap without."], "caution": "Some of these results are doubtful; see the notes after them.", "structure": {"cell": {"a": 7.094, "b": 12.335, "c": 7.073, "beta": 109.09}, "sites": [["Hg", "4a", 0, 0.0873, 0], ["Zn", "4a", 0.0025, 0.417, 0.0037], ["Zn", "4a", 0.0034, 0.2545, 0.5056], ["Se", "4a", 0.1055, 0.4184, 0.3698], ["Se", "4a", 0.1379, 0.2629, 0.8726], ["Se", "4a", 0.1405, 0.0947, 0.3961]], "relaxed_in": "r²SCAN+rVV10", "starting_structure": "a calculated one from the Alexandria database"}, "values": {"host_band_gap_eV": 1.44, "stable_charges": [2, 1, 0, -2], "further_charges_may_be_stable": true, "transition_levels": [{"charges": "+2/+1", "above_valence_band_eV": 0.07, "below_conduction_band_eV": 1.37}, {"charges": "+1/0", "above_valence_band_eV": 0.4, "below_conduction_band_eV": 1.04}, {"charges": "0/-2", "above_valence_band_eV": 1.37, "below_conduction_band_eV": 0.07}], "formation_energy_with_fermi_level_at_valence_band_top_eV": {"+2": 1.17, "+1": 1.24, "0": 1.63, "-1": 3.05, "-2": 4.37}, "formation_energy_with_fermi_level_in_mid_gap_eV": 1.63, "growth_for_these_energies": {"favours_the_defect": "most", "chemical_potentials_from_elements_at_0_K_eV": {"Se": 0.0, "Hg": -0.51}, "in_equilibrium_with": ["the phases into which the crystal would decompose, in its place", "elemental Se", "solid HgSe from the Materials Project"]}, "opposite_growth": {"chemical_potentials_from_elements_at_0_K_eV": {"Se": -0.51, "Hg": 0.0}, "in_equilibrium_with": ["the phases into which the crystal would decompose, in its place", "elemental Hg", "solid HgSe from the Materials Project"], "adds_to_formation_energy_eV": 1.01}, "unpaired_electrons": {"+2": 0, "+1": 1, "0": 0, "-2": 0}, "capture_of_a_carrier": {"charge_before": 1, "captures": "electron", "zero_phonon_line_eV": 1.04, "relaxation_energy_eV": 0.51, "mean_phonon_energy_meV": 19, "huang_rhys_factor": null, "classical_barrier_to_nonradiative_capture_eV": 0.14, "emission_peak_if_radiative_eV": 0.53, "emission_width_at_300_K_eV": 0.39}}, "ground_state": {"method": "r²SCAN+rVV10", "program": "our DFT code", "energy_above_hull_meV_per_atom": 15, "magnetic_order": "none"}, "notes_on_the_results": {"notes": ["Aligned by the mean electrostatic potential, HSE06's valence-band top lies 0.29 eV below r²SCAN+rVV10's, and its conduction-band bottom 0.28 eV above r²SCAN+rVV10's, whose gap is 0.87 eV with the supercell's settings. These values leave out spin–orbit coupling, which narrows the ground state's gap by 0.11 eV. Unless it is said below, a deep level stays put while those edges move, so its depth changes by that edge's shift.", "The level (0/−2) takes more than one electron at once, but there the charge −1 lies 0.05 eV higher, so near that a negative U isn't shown.", "At a charge of +2, it has 4 Se at 2.52 to 2.72 Å, where Hg had 4 Se at 2.65 Å. At a charge of +1, with one unpaired electron and 77% of the atoms' spin on two Se, it has 3 Se at 2.52 to 2.66 Å, where Hg had 4 Se at 2.65 Å (of which 1 Se is now 3.12 Å away), and lies 0.6 Å off the site. At a charge of 0, it has 3 Se at 2.51 to 2.64 Å, where Hg had 4 Se at 2.65 Å (of which 1 Se is now 3.40 Å away), and lies 1.0 Å off the site. At a charge of −2, it has 1 Se at 2.43 Å and 2 Zn at 2.48 to 2.57 Å, where Hg had 4 Se at 2.65 Å (of which 3 Se are now 3.02 to 3.63 Å away), and lies 1.7 Å off the site, and one Se atom has moved 1.1 Å away from the defect's site.", "These energies put the crystal 15 meV per atom above its competing phases of other formulas, which is within the functional's error, so it is taken as level with them, which narrows the chemical potentials' range or fixes them.", "At a charge of +1 the defect can capture an electron from the conduction-band bottom, which frees 1.04 eV. The atoms then move, by 13.6 amu^½ Å in mass-weighted distance, and give 0.51 eV to phonons, so the emission peaks at 0.53 eV. Of that relaxation, 0.10 eV is the correction for the cell's size, mostly for the ions' polarisation beyond it. The motion and its forces are only those within the cell. By the forces that set off that motion, the phonons' mean energy is 19 meV, and so the Huang–Rhys factor is 27. That makes the band 0.23 eV wide at half its height in the cold, and 0.39 eV at 300 K. The two states' parabolas cross 0.14 eV up, which is the classical barrier to capture without light. Any error in HSE06's gap passes into these energies. Stiff modes rule the phonons' mean energy, and far softer ones the atoms' motion, so that Huang–Rhys factor can't be trusted. In our tests in GaN, this method's emission peaks were 0.15 to 0.9 eV too low.", "That near the valence-band top, and at so high a charge, (+2/+1) may not lie in the gap at all, given the error of the correction for the cell's size. That near the conduction-band bottom, and at so high a charge, (0/−2) may not lie in the gap at all, given the error of the correction for the cell's size.", "The level (+2/+1) lies inside r²SCAN's own valence band, and would leave the gap if it moved with that edge to HSE06's. The level (0/−2) lies inside r²SCAN's own conduction band, and would leave the gap if it moved with that edge to HSE06's. Only the nearest neighbours are listed, so longer bonds may be left out."]}, "run_times": {"this_property": ["Our DFT code, r²SCAN single point, 2 runs (12 atoms): 14 s (36 k-points) and 34 s (135 k-points) on 4 vCPUs (AMD EPYC).", "Our DFT code, r²SCAN single point with band energies (12 atoms, 100 k-points, bands at 150 k-points): 22 s on 16 vCPUs (AMD EPYC).", "Our DFT code, r²SCAN single point with band energies, 2 runs (12 atoms): 22 s (4×4×4 k-mesh, bands at 4 k-points) and 26 s (100 k-points, bands at 5 k-points) on 4 vCPUs (AMD EPYC).", "Our DFT code, HSE06 single point (12 atoms, 4×4×4 k-mesh): 2.6 min on 16 vCPUs (AMD EPYC).", "Our DFT code, r²SCAN DFPT Γ-point phonons, permittivity and Born charges with their ground state (12 atoms, 100 k-points, further k-points of its own for the field's response): 3.1 min on 16 vCPUs (AMD EPYC).", "pydefect, finite-size charge corrections, 28 runs: 2 to 3 s each on 4 vCPUs, summing to 73 s.", "Its runs, timed or not, include those on the perfect crystal, and any on an element, but not those behind its hull of competing phases."]}}